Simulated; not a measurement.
{"material": "amorphous Si₀.₈Sc₀.₂O₁.₆₃N₀.₁₈ on monolayer WSe₂", "family": "amorphous insulators on monolayer channels", "design": {"channel": "WSe2", "host": "Si", "guest": "Sc", "share": 0.2, "nitrogen": 0.1}, "what": "one cell of amorphous Si₀.₈Sc₀.₂O₁.₆₃N₀.₁₈", "formula": "Sc8N8O66Si33", "method": "Quenched from the melt with the learned potential PET-MAD, which also gave the vibrations, and relaxed with its cell in r²SCAN (our DFT code). The gap with vibrations is from one snapshot, so its difference from the gap at rest is noisy. A gap is at Γ. It passes over one filled level for every 20 anions, and up to as many empty ones that are spread over fewer than ten atoms. The optical permittivity is from r²SCAN in VASP.", "check_against_measurements": {"summary": "This method failed its check, against 20 barriers for holes by photoemission on MoS₂ and WS₂ of one or more layers. A change of insulator was 1.31 eV off (root mean square), where 0.5 was allowed and predicting no change gives 1.28. The values were 1.0 eV off, and the worst, one each of TiO₂ and ZnO, 2.5 eV. Three changes of channel on silica were 0.95 eV off, against 0.57. Six conduction edges by internal photoemission were from 0.4 eV too low to 1.4 eV too high. These figures are from before hydrogen was tethered to the anions in the melt. The channel's gap, which the barrier for electrons subtracts, is unchecked, as are the density, the permittivity and the bonds.", "properties": {}}, "caveats": ["By our own rule, a cell is partly crystallised if its cations' strongest Bragg peak is over half a perfect crystal's. Glassy ones have 0.15 to 0.4 of it, and some lie between.", "The hybrid's gaps of these glasses can miss those of real films by about 2 eV either way. Silica's is 9.9 eV against a measured 8.9 (Afanas'ev and Stesmans, 2000)."], "quench_ps": 13.8, "partly_crystallised": false, "density_g_cm3": 2.487, "optical_permittivity_zz": 2.591, "gap_ev": {"r2scan": 5.003, "hse06": 6.019, "dielectric_dependent_pbe0": 8.045, "dielectric_dependent_pbe0_with_vibrations": 7.642}, "cations": {"Sc": {"anions_around": 5.25, "median_bond_angstrom": 2.075}, "Si": {"anions_around": 4.0, "median_bond_angstrom": 1.627}}, "largest_force_left_ev_angstrom": 0.033, "structure_from_learned_potential": {"lattice_angstrom": [[11.83, 0.0, 0.0], [0.0, 11.83, 0.0], [0.0, 0.0, 11.83]], "sites_fractional": [["O", 0.1209, 0.7023, 0.8072], ["Sc", 0.6453, 0.0171, 0.5228], ["N", 0.8874, 0.2778, 0.9333], ["O", 0.0066, 0.543, 0.6837], ["Si", 0.7409, 0.2661, 0.4432], ["O", 0.1837, 0.0827, 0.9826], ["Si", 0.6776, 0.0289, 0.2362], ["O", 0.7783, 0.7502, 0.6374], ["Si", 0.3111, 0.3027, 0.6097], ["O", 0.4001, 0.2408, 0.6928], ["O", 0.0516, 0.0545, 0.6092], ["Si", 0.8331, 0.376, 0.0191], ["O", 0.0017, 0.2145, 0.2159], ["Si", 0.5525, 0.8082, 0.178], ["O", 0.8041, 0.0376, 0.1853], ["O", 0.7134, 0.5572, 0.3531], ["Si", 0.0578, 0.9325, 0.5496], ["Si", 0.8903, 0.2216, 0.8038], ["N", 0.8831, 0.3008, 0.6791], ["Si", 0.1312, 0.6312, 0.1648], ["O", 0.1784, 0.1076, 0.2875], ["O", 0.1865, 0.9222, 0.8316], ["O", 0.4222, 0.8313, 0.2041], ["O", 0.6562, 0.3284, 0.34], ["O", 0.5172, 0.4716, 0.4286], ["Si", 0.8643, 0.7663, 0.5303], ["O", 0.118, 0.8442, 0.6369], ["O", 0.0585, 0.4728, 0.4756], ["Si", 0.2055, 0.9803, 0.3314], ["O", 0.703, 0.1692, 0.5237], ["O", 0.9602, 0.6703, 0.5151], ["Si", 0.917, 0.767, 0.1586], ["O", 0.3302, 0.9828, 0.384], ["O", 0.3405, 0.291, 0.4779], ["O", 0.9491, 0.4166, 0.2942], ["O", 0.6267, 0.1542, 0.2133], ["O", 0.0222, 0.695, 0.113], ["Si", 0.7305, 0.6881, 0.3204], ["Si", 0.4468, 0.1696, 0.803], ["N", 0.2577, 0.6961, 0.1309], ["O", 0.2916, 0.5264, 0.4308], ["Si", 0.3742, 0.972, 0.5131], ["Si", 0.3008, 0.8359, 0.1403], ["O", 0.4038, 0.6256, 0.6023], ["Sc", 0.0445, 0.1685, 0.9779], ["Sc", 0.0313, 0.2218, 0.5974], ["Si", 0.0731, 0.4571, 0.3389], ["O", 0.4767, 0.2586, 0.9012], ["O", 0.9622, 0.8834, 0.2173], ["O", 0.6893, 0.9431, 0.6962], ["O", 0.0859, 0.4896, 0.8768], ["Sc", 0.7592, 0.582, 0.8594], ["O", 0.7391, 0.4622, 0.97], ["O", 0.7433, 0.4964, 0.718], ["Si", 0.8968, 0.2966, 0.2507], ["Sc", 0.2048, 0.0838, 0.7223], ["O", 0.6182, 0.9308, 0.1557], ["O", 0.3958, 0.5292, 0.9927], ["O", 0.114, 0.9352, 0.424], ["O", 0.9266, 0.8872, 0.5351], ["Sc", 0.4485, 0.3629, 0.0213], ["Si", 0.3159, 0.5668, 0.0919], ["O", 0.0993, 0.5846, 0.2898], ["Si", 0.0319, 0.597, 0.8087], ["Si", 0.2701, 0.9952, 0.927], ["N", 0.7934, 0.3168, 0.152], ["N", 0.3503, 0.0681, 0.8346], ["O", 0.2955, 0.4375, 0.6394], ["O", 0.3204, 0.2936, 0.104], ["O", 0.3214, 0.7811, 0.7326], ["O", 0.8456, 0.8432, 0.0617], ["Si", 0.0682, 0.4446, 0.0029], ["O", 0.8418, 0.2317, 0.3603], ["Si", 0.6589, 0.2868, 0.1973], ["Si", 0.1878, 0.8088, 0.7504], ["N", 0.1676, 0.3535, 0.2823], ["O", 0.4901, 0.0384, 0.5281], ["O", 0.1194, 0.3214, 0.041], ["O", 0.0203, 0.1677, 0.8002], ["O", 0.0573, 0.231, 0.4358], ["Si", 0.418, 0.7555, 0.638], ["O", 0.8261, 0.6896, 0.2216], ["Si", 0.6772, 0.8036, 0.7142], ["Sc", 0.6857, 0.8483, 0.9865], ["O", 0.6728, 0.9881, 0.3632], ["Si", 0.1065, 0.2196, 0.3112], ["N", 0.1687, 0.5102, 0.0883], ["Si", 0.6468, 0.4567, 0.4147], ["O", 0.5778, 0.7467, 0.0603], ["O", 0.2096, 0.8977, 0.2214], ["O", 0.18, 0.6265, 0.5832], ["O", 0.9137, 0.6314, 0.8642], ["Si", 0.2214, 0.3743, 0.1462], ["O", 0.5695, 0.1183, 0.7567], ["O", 0.7945, 0.1217, 0.7834], ["Si", 0.7925, 0.3988, 0.6437], ["O", 0.3153, 0.9006, 0.0192], ["O", 0.9432, 0.4591, 0.0542], ["O", 0.6121, 0.7426, 0.2825], ["N", 0.7387, 0.3947, 0.5123], ["Si", 0.9005, 0.9674, 0.1233], ["O", 0.7791, 0.761, 0.4239], ["O", 0.3995, 0.837, 0.5315], ["Sc", 0.3727, 0.4077, 0.3625], ["O", 0.6665, 0.9901, 0.9142], ["O", 0.5495, 0.7712, 0.6787], ["Si", 0.6798, 0.0507, 0.7951], ["O", 0.6971, 0.7539, 0.841], ["O", 0.5638, 0.3588, 0.1408], ["O", 0.2786, 0.0139, 0.5986], ["Si", 0.2959, 0.5515, 0.5631], ["O", 0.19, 0.2437, 0.6487], ["O", 0.3372, 0.4817, 0.2003], ["Si", 0.0532, 0.5808, 0.5613], ["O", 0.964, 0.0345, 0.0314]]}, "structure_after_r2scan": {"lattice_angstrom": [[11.962, -0.126, 0.016], [-0.126, 11.534, 0.245], [0.016, 0.245, 11.886]], "sites_fractional": [["O", 0.1466, 0.6788, 0.8053], ["Sc", 0.6156, 0.0084, 0.5167], ["N", 0.8841, 0.274, 0.9377], ["O", 0.0306, 0.527, 0.6785], ["Si", 0.7336, 0.2537, 0.4514], ["O", 0.1828, 0.0919, 0.9215], ["Si", 0.6753, 0.0242, 0.2355], ["O", 0.7765, 0.7531, 0.6353], ["Si", 0.3024, 0.3191, 0.6122], ["O", 0.3776, 0.2425, 0.7028], ["O", 0.0658, 0.0535, 0.6236], ["Si", 0.8327, 0.3731, 0.0225], ["O", 0.9932, 0.2094, 0.2315], ["Si", 0.5525, 0.8015, 0.1803], ["O", 0.804, 0.038, 0.1913], ["O", 0.7117, 0.549, 0.3603], ["Si", 0.0636, 0.932, 0.5625], ["Si", 0.8786, 0.2235, 0.807], ["N", 0.8705, 0.3032, 0.681], ["Si", 0.1274, 0.634, 0.1567], ["O", 0.1755, 0.1051, 0.2932], ["O", 0.2064, 0.8988, 0.8412], ["O", 0.4237, 0.8254, 0.2067], ["O", 0.6492, 0.3165, 0.3434], ["O", 0.5079, 0.4651, 0.4201], ["Si", 0.8662, 0.7665, 0.5309], ["O", 0.1231, 0.8381, 0.6471], ["O", 0.0608, 0.4708, 0.4716], ["Si", 0.2064, 0.9757, 0.3414], ["O", 0.7119, 0.1443, 0.5303], ["O", 0.9564, 0.6646, 0.522], ["Si", 0.9138, 0.7633, 0.1589], ["O", 0.3305, 0.978, 0.3921], ["O", 0.3268, 0.2942, 0.4836], ["O", 0.9499, 0.4193, 0.2932], ["O", 0.6222, 0.1497, 0.2074], ["O", 0.0179, 0.6979, 0.1065], ["Si", 0.7321, 0.6832, 0.3231], ["Si", 0.4508, 0.1745, 0.8052], ["N", 0.2543, 0.6998, 0.123], ["O", 0.2904, 0.5325, 0.4122], ["Si", 0.3823, 0.0073, 0.5135], ["Si", 0.3008, 0.8384, 0.1499], ["O", 0.4038, 0.6607, 0.5544], ["Sc", 0.0444, 0.1688, 0.9651], ["Sc", 0.0243, 0.2212, 0.609], ["Si", 0.0738, 0.457, 0.3366], ["O", 0.4769, 0.2674, 0.8995], ["O", 0.9571, 0.8752, 0.2276], ["O", 0.674, 0.9438, 0.6942], ["O", 0.0872, 0.4663, 0.8757], ["Sc", 0.7737, 0.5824, 0.8511], ["O", 0.7443, 0.4629, 0.9674], ["O", 0.7372, 0.5019, 0.7122], ["Si", 0.8926, 0.2969, 0.2581], ["Sc", 0.2229, 0.1039, 0.7295], ["O", 0.6207, 0.9267, 0.1527], ["O", 0.3873, 0.5326, 0.986], ["O", 0.1173, 0.9318, 0.4368], ["O", 0.9332, 0.8875, 0.5434], ["Sc", 0.4452, 0.3652, 0.0235], ["Si", 0.309, 0.569, 0.0842], ["O", 0.0996, 0.5884, 0.2839], ["Si", 0.0477, 0.5802, 0.8014], ["Si", 0.2775, 0.9918, 0.9205], ["N", 0.7906, 0.3173, 0.1583], ["N", 0.3717, 0.0563, 0.835], ["O", 0.3091, 0.4597, 0.6288], ["O", 0.315, 0.2885, 0.1037], ["O", 0.3329, 0.7788, 0.7176], ["O", 0.8458, 0.8501, 0.0651], ["Si", 0.0655, 0.4365, 0.0059], ["O", 0.8382, 0.2357, 0.372], ["Si", 0.6552, 0.2866, 0.2], ["Si", 0.2028, 0.7981, 0.7508], ["N", 0.1644, 0.3505, 0.2846], ["O", 0.4843, 0.0979, 0.4968], ["O", 0.1146, 0.3116, 0.0507], ["O", 0.0057, 0.173, 0.7952], ["O", 0.0554, 0.2224, 0.4463], ["Si", 0.4347, 0.7686, 0.63], ["O", 0.822, 0.6802, 0.2197], ["Si", 0.6791, 0.8005, 0.7157], ["Sc", 0.6841, 0.8463, 0.9879], ["O", 0.6603, 0.9795, 0.3622], ["Si", 0.0993, 0.2138, 0.321], ["N", 0.164, 0.5101, 0.0844], ["Si", 0.6356, 0.4458, 0.415], ["O", 0.5763, 0.74, 0.0647], ["O", 0.2117, 0.8884, 0.2376], ["O", 0.1821, 0.6386, 0.559], ["O", 0.9305, 0.6232, 0.8471], ["Si", 0.2188, 0.3695, 0.1481], ["O", 0.5716, 0.1376, 0.7484], ["O", 0.7885, 0.1149, 0.7936], ["Si", 0.7764, 0.3967, 0.6445], ["O", 0.3088, 0.9236, 0.0383], ["O", 0.9435, 0.4566, 0.0555], ["O", 0.6138, 0.7369, 0.2862], ["N", 0.7156, 0.3809, 0.5197], ["Si", 0.9028, 0.9697, 0.1358], ["O", 0.7874, 0.7586, 0.4204], ["O", 0.4569, 0.8889, 0.5543], ["Sc", 0.3643, 0.4033, 0.3575], ["O", 0.6418, 0.9837, 0.9073], ["O", 0.5568, 0.7473, 0.687], ["Si", 0.6686, 0.0514, 0.7902], ["O", 0.7095, 0.7549, 0.8434], ["O", 0.5619, 0.3616, 0.1421], ["O", 0.2877, 0.0276, 0.6028], ["Si", 0.2995, 0.5708, 0.5387], ["O", 0.1797, 0.2659, 0.6552], ["O", 0.3324, 0.4776, 0.1919], ["Si", 0.0587, 0.5796, 0.5545], ["O", 0.9834, 0.038, 0.054]]}, "run_times": ["r²SCAN and HSE06 on the channel in our DFT code, 2 runs (3 to 12 atoms): 24 to 45 s each on 16 vCPUs (AMD EPYC, Intel Xeon).", "melt, quench and vibrations of the glass with PET-MAD, 6 runs (115 atoms): 2,435 to 3,350 s each on 4 vCPUs (AMD EPYC).", "r²SCAN relaxation of the glass in our DFT code, 6 runs (115 atoms): 192 to 335 s each on 16 vCPUs (AMD EPYC, Intel Xeon).", "levels of the glass in our DFT code, once with HSE06 and twice with dielectric-dependent PBE0, 6 runs (115 atoms): 290 to 438 s each on 16 vCPUs (AMD EPYC, Intel Xeon).", "melt and quench of the film with PET-MAD, 16 runs (152 atoms): 2,594 to 3,321 s each on 4 vCPUs (AMD EPYC).", "relaxation of the sheet on the film with PET-MAD and D3, 16 runs (188 atoms): 354 to 867 s each on 4 vCPUs (AMD EPYC, Intel Xeon).", "r²SCAN+rVV10 relaxation of the stack in our DFT code, 16 runs (188 atoms): 85 to 270 s each on 16 vCPUs (AMD EPYC, Intel Xeon)."]}